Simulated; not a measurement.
{"material": "amorphous Ge₀.₉Al₀.₁O₁.₉₅ on GaN", "family": "amorphous insulators on GaN and silicon carbide", "design": {"channel": "GaN", "host": "Ge", "guest": "Al", "share": 0.1, "nitrogen": 0}, "what": "band alignment of amorphous Ge₀.₉Al₀.₁O₁.₉₅ on GaN(0001)", "method": "The line-up is the mean of 10 stacks in r²SCAN, and the insulator's edges are the median of 6 vibrating cells in dielectric-dependent PBE0. All were quenched with the learned potential PET-MAD. The channel's edges are HSE06's, with spin–orbit coupling. The code is our DFT code, but for the channel's lattice and spin–orbit shift and the permittivity, which are VASP's. The interfaces are abrupt, with no interlayer. A stack has a gap if r²SCAN gives it over 0.3 eV at its one k-point. The others are averaged in, and the barriers are unsound if they are the majority. The optical permittivity is from r²SCAN in VASP.", "check_against_measurements": {"summary": "Barriers for holes were compared with 18 photoemission values from three groups, mostly of simple oxides on GaN. A change of insulator within one group's values was 0.63 eV off, against 1.03 eV for predicting no change, but among the metal oxides alone it was hardly better than predicting no change. Barriers for electrons failed the same check (1.6 eV off, no better than no change), and oxynitrides, the interface's own dipole and the other properties are unchecked.", "properties": {"barrier for holes": {"bar": "missed, with an error in a change of 0.63 eV, where 0.5 was allowed and predicting no change gives 1.03", "least_change_taken_as_resolved": "0.65 eV"}}, "failed": {"barrier for electrons": "an error in a change of 1.63 eV, against a bar of 0.50 and 1.60 for predicting no change"}}, "known_limit": "Against 12 measured cases on GaN and SiC, ten of this method's conduction edges were within about 0.8 eV, as often high as low. MgO's was about 3 eV too low, and that of an oxide of Al and Ti 1.5 eV too high. So a change in the barrier for electrons between insulators was no better than predicting none.", "caveats": ["By our own rule, a cell is partly crystallised if its cations' strongest Bragg peak is over half a perfect crystal's. Glassy ones have 0.15 to 0.4 of it, and some lie between.", "The hybrid's gaps of these glasses can miss those of real films by about 2 eV either way. Silica's is 9.9 eV against a measured 8.9 (Afanas'ev and Stesmans, 2000), and MgO's barriers on GaN are 2.3 eV for holes and 0.1 for electrons, against a measured 1.2 and 2.8 (Supardan and colleagues, 2019)."], "percent_of_stacks_with_a_gap": 100.0, "channel_gap_ev": 3.154, "values": {"electron_barrier_ev": 1.208, "hole_barrier_ev": 2.392, "insulator_gap_ev": 6.754, "density_g_cm3": 3.483, "optical_permittivity": 2.551}, "standard_errors_of_sampling": {"electron_barrier_ev": 0.1, "hole_barrier_ev": 0.118, "insulator_gap_ev": 0.115, "density_g_cm3": 0.045, "optical_permittivity": 0.024}, "partly_crystallised_but_counted_with_the_rest": {"stacks": "0 of 10", "cells_of_the_glass": "0 of 6"}, "definitions": "The barrier for holes is the channel's valence edge less the insulator's, and that for electrons is the insulator's conduction edge less the channel's. By our own rule, the glass's valence edge passes over one filled level for every 20 anions, which in oxides usually puts it 0.2 to 0.7 eV under the highest, and with nitrogen can put it further. Its conduction edge passes over up to as many empty levels that are spread over fewer than ten atoms.", "run_times": ["r²SCAN and HSE06 on the channel's crystal in our DFT code (4 atoms): 11 s on 16 vCPUs (Intel Xeon).", "melt, quench and vibrations of the glass with PET-MAD, 6 runs (115 atoms): 907 to 3,920 s each on 4 vCPUs (AMD EPYC, Intel Xeon).", "r²SCAN relaxation of the glass in our DFT code, 6 runs (115 atoms): 128 to 476 s each on 16 vCPUs (AMD EPYC, Intel Xeon).", "levels of the glass in our DFT code, once with HSE06 and twice with dielectric-dependent PBE0, 6 runs (115 atoms): 392 to 1,211 s each on 16 vCPUs (AMD EPYC).", "melt and quench of the insulator on the channel with PET-MAD, 10 runs (295 atoms): 743 to 2,589 s each on 16 vCPUs (AMD EPYC, Intel Xeon).", "r²SCAN relaxation of the stack in our DFT code, 10 runs (385 atoms): 401 to 747 s each on 16 vCPUs (AMD EPYC)."]}